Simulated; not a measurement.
{"formula": "Li3TlIn2O6", "space_group": "C2/m", "property": "electric field gradients and quadrupole couplings", "method": {"name": "r²SCAN", "program": "dft", "known_error": "In our tests on 74 crystals, 83 quadrupole couplings of various elements lay typically 10% from the measured ones, and within 25% four times in five, though small ones can be far off."}, "notes": ["The gradients are for atoms at rest. Vzz is the tensor's principal value of largest size. A coupling is the size of eQVzz/h, for the isotope's tabulated quadrupole moment Q (Stone, IAEA, INDC(NDS)-0833, 2021). A site's number counts its element's sites in the structure's order.", "Spin–orbit coupling is left out, which can move the gradients at and beside Tl and In. In our tests it moved some heavy elements' by next to nothing, and Bi's in Bi₂Se₃ by over half.", "We haven't compared a gradient at Tl with measurement, so the known error doesn't cover it.", "The remaining notes are on the crystal's structure and ground state.", "The gap of an oxide of Zn, Cd, In or tetravalent Sn in r²SCAN is often half the real one."], "caution": "Some of these results are doubtful; see the notes after them.", "structure": {"cell": {"a": 5.559, "b": 9.675, "c": 5.337, "beta": 109.87}, "sites": [["Li", "2a", 0, 0, 0], ["Li", "4g", 0, 0.3248, 0], ["Tl", "2d", 0, 0.5, 0.5], ["In", "4h", 0, 0.1663, 0.5], ["O", "4i", 0.2327, 0, 0.7428], ["O", "8j", 0.2479, 0.1734, 0.2573]], "relaxed_in": "r²SCAN", "starting_structure": "a calculated one from the Alexandria database"}, "values": {"sites": {"Li1": {"Vzz_1e21_V_per_m2": 0.118, "asymmetry": 0.5, "isotope": "7Li", "quadrupole_coupling_size_MHz": 0.114, "highest_NQR_line_MHz": 0.059}, "Li2": {"Vzz_1e21_V_per_m2": 0.096, "asymmetry": 0.19, "isotope": "7Li", "quadrupole_coupling_size_MHz": 0.093, "highest_NQR_line_MHz": 0.047}, "Tl": {"Vzz_1e21_V_per_m2": 8.68, "asymmetry": 0.09}, "In": {"Vzz_1e21_V_per_m2": 2.34, "asymmetry": 0.06, "Vzz_axis": "at 55° to its shortest bond (to O)", "isotope": "115In", "quadrupole_coupling_size_MHz": 43.7, "highest_NQR_line_MHz": 7.28}, "O1": {"Vzz_1e21_V_per_m2": -2.36, "asymmetry": 0.82, "isotope": "17O", "quadrupole_coupling_size_MHz": 1.46, "highest_NQR_line_MHz": 0.398}, "O2": {"Vzz_1e21_V_per_m2": -2.33, "asymmetry": 0.74, "isotope": "17O", "quadrupole_coupling_size_MHz": 1.44, "highest_NQR_line_MHz": 0.398}}}, "ground_state": {"method": "r²SCAN", "program": "dft", "energy_above_hull_meV_per_atom": 31, "magnetic_order": "none"}, "notes_on_the_results": {"notes": ["By Löwdin's projections, In's p orbital along the axis of Vzz holds 0.43 electrons, and the two across it 0.41 each on average. These counts move charge from anions to cations, so they compare only between sites with like neighbours, and to about 0.03 electron. In our tests an imbalance of under 0.2 electron followed the gradient poorly.", "Where the asymmetry is near 1, Vzz's sign and axis say little."]}, "run_times": {"this_property": ["r²SCAN single point with electric field gradients (12 atoms, 288 k-points): 24 s on 4 vCPUs (Intel Xeon).", "r²SCAN single point (12 atoms, 288 k-points): 15 s on 4 vCPUs (AMD EPYC).", "Together these used 2.6 vCPU-minutes."]}}